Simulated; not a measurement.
{"formula": "Hf2SnF11", "space_group": "Ibam", "property": "phonon spectrum", "method": {"name": "harmonic phonons by finite displacements in r²SCAN", "program": "Our DFT code for the forces and phonopy 4.13 for the interpolation, with our own scripts for the force constants and sums", "known_error": "In our tests of r²SCAN, 11 of 136 crystals with a measured structure had an imaginary mode, and in 7 crystals whose lowest mode was at 20i to 73i cm⁻¹, VASP's lay within 9 cm⁻¹ of it."}, "notes": ["The force constants are from frozen waves at 5 distinct wavevectors, on a superlattice that is at least 15 Å across.", "The LO–TO splitting is from Born charges and ε∞ found by perturbation theory in our DFT code with PBEsol, on the crystal as relaxed in PBEsol, so the longitudinal modes and the highest frequency are less sure than the rest.", "The zone's boundary is listed only where a wave doubles the cell.", "The dispersion's lines are in the reciprocal axes of the conventional cell, and run from Γ up to the wave that doubles the primitive cell. A point with * is interpolated, which is least sure for the lowest branches, and can make a real mode imaginary. At ζ = 0 the longitudinal modes have their shift for that direction.", "A negative frequency is an imaginary one.", "Wavevectors q are in the reciprocal axes of the conventional cell.", "The values leave out spin–orbit coupling.", "The remaining notes are on the crystal's structure and ground state.", "r²SCAN can choose the wrong magnetic order, or give one to a crystal that really has none."], "caution": "Some of these results are doubtful; see the notes after them.", "structure": {"cell": {"a": 7.694, "b": 9.847, "c": 10.485}, "sites": [["Hf", "8j", 0.1373, 0.3186, 0], ["Sn", "4a", 0, 0, 0.25], ["F", "4d", 0.5, 0, 0], ["F", "8j", 0.1278, 0.7187, 0], ["F", "16k", 0.103, 0.1822, 0.1425], ["F", "16k", 0.2296, 0.0732, 0.3662]], "relaxed_in": "r²SCAN", "starting_structure": "a calculated one from the Alexandria database"}, "values": {"has_imaginary_modes": true, "most_imaginary_frequency_cm-1": -33, "most_imaginary_at": "Γ", "highest_frequency_cm-1": 674, "optical_frequencies_at_gamma_cm-1": [-33, -14, 56, 69, 70, 71, 74, 78, 93, 95, 102, 104, 107, 108, 113, 113, 117, 118, 125, 126, 126, 131, 159, 171, 175, 176, 181, 181, 182, 184, 193, 193, 195, 211, 211, 212, 216, 216, 224, 227, 230, 235, 237, 245, 246, 252, 253, 259, 268, 286, 290, 291, 292, 319, 329, 331, 340, 354, 364, 375, 378, 389, 391, 396, 397, 401, 401, 421, 424, 429, 441, 459, 460, 473, 508, 526, 554, 596, 599, 643, 672], "frequencies_at_zone_boundary_cm-1": {"q = (1/2, 1/2, 0)": [-19, 46, 52, 55, 66, 67, 76, 79, 81, 85, 88, 93, 96, 108, 108, 110, 111, 117, 122, 125, 128, 130, 139, 142, 147, 150, 157, 159, 166, 168, 172, 178, 180, 194, 199, 200, 209, 212, 216, 219, 223, 224, 225, 227, 232, 238, 249, 251, 254, 260, 279, 286, 293, 294, 298, 309, 315, 317, 332, 339, 357, 370, 380, 384, 392, 399, 400, 402, 405, 413, 415, 421, 427, 450, 452, 460, 486, 489, 512, 522, 620, 634, 649, 656], "q = (0, 0, 1)": [7, 36, 61, 62, 66, 67, 69, 70, 71, 91, 95, 96, 97, 99, 102, 102, 112, 117, 118, 122, 130, 134, 144, 147, 156, 162, 165, 165, 170, 174, 184, 184, 194, 202, 203, 205, 213, 214, 215, 223, 224, 225, 231, 232, 234, 237, 238, 249, 252, 256, 270, 276, 285, 287, 299, 310, 321, 328, 328, 339, 350, 357, 385, 387, 391, 394, 395, 403, 406, 414, 417, 425, 438, 452, 456, 472, 472, 488, 507, 525, 558, 610, 647, 673], "q = (0, 1/2, 1/2)": [32, 32, 52, 52, 67, 67, 68, 68, 77, 77, 95, 95, 100, 100, 108, 108, 111, 111, 117, 117, 123, 123, 133, 133, 142, 142, 155, 155, 179, 179, 182, 182, 198, 198, 207, 207, 212, 212, 220, 220, 222, 222, 231, 231, 241, 241, 246, 246, 258, 258, 270, 270, 283, 283, 299, 299, 324, 324, 329, 329, 366, 366, 384, 384, 391, 391, 399, 399, 406, 406, 424, 424, 442, 442, 456, 456, 508, 508, 526, 526, 587, 587, 661, 661], "q = (1/2, 0, 1/2)": [44, 44, 46, 46, 57, 57, 76, 76, 89, 89, 97, 97, 106, 106, 108, 108, 110, 110, 122, 122, 124, 124, 143, 143, 146, 146, 161, 161, 164, 164, 175, 175, 191, 191, 204, 204, 207, 207, 215, 215, 222, 222, 231, 231, 240, 240, 247, 247, 256, 256, 274, 274, 291, 291, 310, 310, 317, 317, 331, 331, 367, 367, 379, 379, 391, 391, 398, 398, 412, 412, 423, 423, 446, 446, 456, 456, 482, 482, 517, 517, 624, 624, 655, 655]}, "dispersion_cm-1": {"(ζ, 0, 0)": {"ζ = 0": [-33, -14, 0, 0, 0, 56, 69, 69, 71, 74, 78, 95, 102, 104, 104, 107, 108, 113, 115, 117, 118, 125, 125, 126, 146, 159, 171, 175, 176, 181, 181, 182, 190, 193, 193, 207, 211, 211, 212, 216, 224, 227, 230, 235, 237, 245, 246, 249, 252, 253, 259, 268, 286, 290, 291, 292, 319, 329, 331, 340, 354, 366, 375, 378, 389, 391, 396, 401, 401, 405, 421, 424, 429, 441, 459, 462, 473, 508, 551, 554, 596, 600, 643, 672], "ζ = 1/2*": [16, 25, 50, 51, 58, 69, 77, 81, 88, 91, 91, 93, 102, 103, 108, 109, 110, 112, 121, 123, 124, 126, 138, 144, 151, 154, 156, 157, 166, 168, 168, 179, 192, 198, 198, 203, 204, 208, 211, 219, 220, 224, 227, 230, 238, 239, 244, 248, 256, 266, 274, 288, 290, 297, 300, 310, 315, 316, 322, 337, 363, 367, 380, 383, 387, 391, 397, 399, 403, 416, 421, 422, 429, 446, 454, 464, 477, 485, 515, 525, 622, 622, 657, 657], "ζ = 1": [7, 36, 61, 62, 66, 67, 69, 70, 71, 91, 95, 96, 97, 99, 102, 102, 112, 117, 118, 122, 130, 134, 144, 147, 156, 162, 165, 165, 170, 174, 184, 184, 194, 202, 203, 205, 213, 214, 215, 223, 224, 225, 231, 232, 234, 237, 238, 249, 252, 256, 270, 276, 285, 287, 299, 310, 321, 328, 328, 339, 350, 357, 385, 387, 391, 394, 395, 403, 406, 414, 417, 425, 438, 452, 456, 472, 472, 488, 507, 525, 558, 610, 647, 673]}, "(0, ζ, 0)": {"ζ = 0": [-33, -14, 0, 0, 0, 56, 69, 69, 71, 74, 78, 93, 95, 102, 107, 108, 113, 113, 117, 118, 125, 125, 126, 131, 145, 159, 171, 175, 176, 181, 182, 184, 185, 193, 193, 195, 211, 212, 216, 216, 217, 224, 229, 230, 237, 243, 245, 246, 252, 253, 259, 268, 286, 290, 291, 292, 319, 329, 331, 340, 358, 364, 375, 378, 391, 395, 396, 397, 401, 401, 421, 424, 429, 441, 460, 463, 492, 508, 526, 554, 596, 599, 643, 672], "ζ = 1/6*": [-34, 9, 19, 21, 34, 60, 64, 73, 74, 74, 82, 91, 97, 101, 107, 108, 112, 113, 118, 119, 126, 126, 127, 131, 148, 155, 162, 167, 179, 182, 182, 183, 185, 194, 196, 201, 210, 212, 217, 217, 219, 222, 229, 231, 236, 245, 247, 248, 252, 254, 259, 268, 287, 288, 291, 296, 319, 329, 331, 335, 362, 363, 376, 379, 389, 395, 397, 399, 401, 403, 420, 424, 428, 441, 461, 462, 494, 511, 525, 550, 594, 598, 646, 670], "ζ = 1/2*": [-27, 47, 47, 52, 56, 74, 77, 79, 83, 84, 87, 93, 94, 96, 98, 111, 111, 116, 120, 121, 124, 128, 133, 139, 141, 142, 152, 161, 176, 179, 183, 187, 196, 201, 204, 205, 207, 212, 217, 217, 222, 226, 230, 233, 233, 244, 246, 250, 261, 263, 264, 269, 274, 290, 298, 300, 323, 325, 327, 328, 361, 367, 382, 385, 390, 395, 395, 399, 409, 412, 414, 423, 426, 443, 456, 462, 499, 517, 522, 527, 586, 590, 660, 661], "ζ = 1": [7, 36, 61, 62, 66, 67, 69, 70, 71, 91, 95, 96, 97, 99, 102, 102, 112, 117, 118, 122, 130, 134, 144, 147, 156, 162, 165, 165, 170, 174, 184, 184, 194, 202, 203, 205, 213, 214, 215, 223, 224, 225, 231, 232, 234, 237, 238, 249, 252, 256, 270, 276, 285, 287, 299, 310, 321, 328, 328, 339, 350, 357, 385, 387, 391, 394, 395, 403, 406, 414, 417, 425, 438, 452, 456, 472, 472, 488, 507, 525, 558, 610, 647, 673]}, "(0, 0, ζ)": {"ζ = 0": [-31, -14, 0, 0, 0, 56, 69, 71, 71, 74, 78, 93, 95, 102, 104, 107, 108, 113, 113, 117, 118, 125, 126, 131, 152, 159, 171, 175, 176, 181, 181, 183, 185, 193, 193, 195, 211, 211, 212, 216, 216, 224, 227, 230, 235, 237, 245, 246, 253, 253, 266, 268, 286, 290, 291, 292, 319, 329, 331, 340, 354, 364, 378, 389, 391, 396, 397, 401, 401, 402, 421, 429, 433, 441, 459, 460, 473, 508, 526, 554, 596, 599, 643, 672], "ζ = 1/2*": [19, 37, 43, 48, 52, 58, 58, 68, 71, 82, 89, 89, 100, 103, 105, 106, 108, 111, 117, 119, 122, 129, 134, 143, 154, 161, 165, 170, 174, 180, 181, 181, 189, 199, 206, 207, 207, 212, 217, 220, 223, 226, 229, 232, 236, 237, 240, 242, 252, 256, 269, 278, 284, 291, 291, 297, 321, 327, 334, 340, 356, 360, 384, 385, 391, 392, 398, 399, 405, 415, 418, 429, 441, 454, 458, 461, 474, 508, 518, 526, 574, 607, 647, 673], "ζ = 1": [7, 36, 61, 62, 66, 67, 69, 70, 71, 91, 95, 96, 97, 99, 102, 102, 112, 117, 118, 122, 130, 134, 144, 147, 156, 162, 165, 165, 170, 174, 184, 184, 194, 202, 203, 205, 213, 214, 215, 223, 224, 225, 231, 232, 234, 237, 238, 249, 252, 256, 270, 276, 285, 287, 299, 310, 321, 328, 328, 339, 350, 357, 385, 387, 391, 394, 395, 403, 406, 414, 417, 425, 438, 452, 456, 472, 472, 488, 507, 525, 558, 610, 647, 673]}}, "density_of_states": {"bin_width_cm-1": 40, "percent_of_modes": [2, 8, 13, 10, 8, 14, 7, 6, 4, 8, 7, 4, 3, 1, 1, 2, 2], "percent_imaginary": 0.4}, "mean_frequency_cm-1": null, "zero_point_energy_meV_per_atom": null, "vibrational_entropy_J_per_K_mol_atoms": null, "isochoric_heat_capacity_J_per_K_mol_atoms": null}, "ground_state": {"method": "r²SCAN", "program": "our DFT code", "energy_above_hull_meV_per_atom": 112, "magnetic_order": "antiferromagnetic"}, "notes_on_the_results": {"notes": ["Those differ slightly, which adds to the error of any difference between the runs, and can by itself fail a check.", "There are imaginary modes at 2 of the 5 wavevectors that were calculated. The lowest calculated mode is 33i cm⁻¹ at Γ. It has 100% of its kinetic energy on F. F moves furthest. So the crystal would distort at 0 K, unless zero-point motion prevents it. Heat can make such a structure stable, which harmonic phonons can't show.", "The optical frequencies at Γ are without the shift of the longitudinal modes, which takes none above the highest.", "The sums over the modes don't count as values, since they need every mode to be real. With every imaginary mode, which is 0.4% of all, taken as a real one of the same size, the sums over the zone give a mean frequency of 258 cm⁻¹, a zero-point energy of 48.0 meV per atom, and at 298 K an entropy of 26.9 and a heat capacity of 21.4 J/(K·mol of atoms). The lowest gap in the spectrum runs from 340 to 350 cm⁻¹.", "The forces are those of its calculated antiferromagnetic order at 0 K.", "The remaining notes are on the crystal's structure and ground state.", "Where a spin is spread over several atoms, as here, the gap in r²SCAN was typically about half of HSE06's in our tests.", "By the formula's charges, its Sn has a partly filled s shell, so in the real crystal those ions may split into two valences, and have no moments. In our tests the lowest forms of BaBiO₃, SrBiO₃ and BiO₂ had two Bi sites and no moments."]}, "run_times": {"this_property": ["Our DFT code, r²SCAN single point, 108 runs (spin-polarised): from 64 s (56 atoms, 96 k-points) to 12 min (112 atoms, 48 k-points) on 16 vCPUs, summing to 9.6 h.", "Our DFT code, PBEsol single point, 3 runs (56 atoms, spin-polarised): from 8 s (3×3×3 k-mesh) to 44 s (64 k-points) on 16 vCPUs, summing to 80 s.", "Our DFT code, PBEsol relaxation (56 atoms, 24 k-points, spin-polarised, 6 steps): 39 s on 16 vCPUs (Intel Xeon).", "Our DFT code, PBEsol single point with band energies, 3 runs (56 atoms, 54 k-points, spin-polarised): from 38 s (bands at 57 k-points) to 76 s (bands at 31 k-points) on 16 vCPUs, summing to 2.9 min.", "Our DFT code, PBEsol DFPT permittivity and Born charges with their ground state (56 atoms, 54 k-points, spin-polarised): 3.2 h on 32 vCPUs (Intel Xeon).", "Our DFT code, PBEsol DFPT permittivity and Born charges with their ground state (56 atoms, 200 k-points, further k-points of its own for the field's response, spin-polarised): 22 min on 16 vCPUs (Intel Xeon).", "phonopy, phonon spectrum and thermal properties from given force constants (28 atoms): 29 s on 4 vCPUs (Intel Xeon).", "phonopy, phonon density of states from given force constants (28 atoms): 12 s on 4 vCPUs (Intel Xeon).", "phonopy, phonon dispersion from given force constants (28 atoms): 3 s on 4 vCPUs (Intel Xeon).", "Together these used 263 vCPU-hours."]}}